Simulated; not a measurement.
{"material": "amorphous Mo₅₀Si₅₀", "nominal_atomic_percent": {"Mo": 50.0, "Si": 50.0}, "how_its_cells_were_made": "The learned potential PET-MAD-S 1.6 cooled 6 melts of about 100 atoms (starting temperature 2000 to 2300 K) at 22 to 25 K/ps, with its pressure corrected to DFT's, to 45% of their starting temperature, and then to 300 K in a few ps. VASP, in r²SCAN at one k-point, without spin, then relaxed each glass's atoms and volume at 0 K. So fast a quench leaves more disorder than a real glass has, and the composition may really crystallise or unmix.", "cell": "Number 5 of 6. One cell's values scatter about the glass's.", "atoms_in_the_cell": {"Mo": 50, "Si": 50}, "structure": {"method": "A learned potential's quench, relaxed in r²SCAN by VASP.", "cubic_cell_side_angstrom": 11.325, "positions_angstrom": {"Mo": [[9.68, 3.3, 7.63], [1.15, 4.77, 7.51], [1.37, 1.92, 3.27], [10.06, 8.51, 1.18], [5.54, 5.14, 5.72], [0.78, 7.58, 3.57], [3.47, 5.85, 9.42], [0.33, 6.08, 0.85], [10.45, 5.25, 5.33], [0.02, 7.74, 6.92], [8.01, 5.78, 9.2], [8.92, 0.75, 5.86], [6.37, 0.59, 4.05], [3.94, 5.6, 0.69], [7.55, 9.69, 2.12], [6.52, 7.33, 3.97], [9.62, 1.31, 10.15], [10.04, 4.5, 10.29], [6.93, 0.81, 0.93], [2.1, 1.87, 7.51], [5.73, 9.94, 10.86], [6.52, 2.24, 6.53], [0.87, 10.26, 2.73], [7.63, 7.89, 11.04], [1.38, 10.3, 7.53], [5.64, 4.09, 8.91], [6.92, 8.02, 6.69], [3.5, 0.04, 9.29], [6.17, 1.39, 9.77], [8.04, 10.33, 8.61], [9.95, 2.64, 3.32], [3.08, 10.13, 0.61], [0.42, 2.89, 0.58], [11.27, 2.51, 5.75], [1.08, 0.55, 10.04], [5.9, 3.68, 0.64], [10.54, 9.44, 9.51], [4.02, 8.64, 8.27], [3.33, 2.9, 10.19], [2.64, 8.96, 5.53], [4.13, 11.14, 6.41], [7.92, 4.86, 3.15], [0.57, 4.42, 3.29], [3.36, 0.27, 3.5], [9.51, 7.94, 5.21], [3.68, 3.75, 3.48], [5.23, 7.98, 1.6], [5.24, 9.49, 4.3], [3.73, 6.75, 3.86], [0.99, 7.02, 9.62]], "Si": [[6.43, 8.36, 9.04], [3.11, 8.97, 2.88], [8.13, 1.43, 8.21], [10.93, 0.91, 7.86], [2.79, 3.26, 1.27], [5.0, 1.88, 2.41], [9.02, 7.94, 8.0], [2.2, 5.87, 2.32], [9.94, 7.1, 10.44], [10.24, 5.81, 8.01], [6.7, 10.8, 6.37], [5.51, 5.4, 2.69], [8.64, 3.29, 5.31], [10.86, 0.46, 4.23], [10.92, 10.77, 0.43], [3.63, 4.23, 7.39], [4.49, 1.97, 7.99], [6.1, 3.2, 4.27], [7.78, 9.63, 4.66], [9.87, 9.55, 3.33], [1.62, 0.71, 1.14], [7.39, 4.44, 7.25], [7.8, 3.25, 10.27], [10.05, 6.38, 2.92], [7.91, 7.17, 1.99], [5.9, 6.04, 10.69], [4.35, 1.01, 0.18], [8.47, 10.4, 11.13], [1.28, 8.38, 0.97], [0.3, 9.57, 5.14], [9.5, 1.53, 1.19], [1.57, 4.71, 10.51], [7.99, 5.99, 5.51], [1.78, 0.41, 5.46], [7.93, 5.19, 0.46], [2.11, 3.65, 5.43], [4.08, 2.09, 5.39], [0.46, 2.85, 9.28], [1.83, 9.41, 9.84], [4.61, 7.56, 5.97], [7.53, 2.55, 2.49], [2.35, 7.06, 7.47], [9.94, 4.38, 1.52], [5.45, 6.38, 7.94], [5.59, 10.59, 8.39], [3.85, 7.99, 10.77], [5.17, 10.56, 2.0], [10.09, 10.07, 7.01], [8.63, 0.42, 3.22], [1.62, 6.12, 5.36]]}}, "density": {"method": "The volume that VASP's r²SCAN gave after the learned potential's quench.", "known_error": "Against 31 measured amorphous metals it was 3% high on average, and its root-mean-square error in a change was 9%.", "g_per_cm3": 7.09}, "resistivity": {"method": "Calculated by the Kubo–Greenwood formula, in r²SCAN without spin, by our plane-wave PAW DFT code, at 500 eV on a shifted 3×3×3 mesh. The formula's delta function is broadened to a half-width of 0.1 eV at 1/e of its height. The conductivity is averaged over the axes. The structure is VASP's relaxed one, with no thermal motion, so the temperature enters only by the Fermi function. Spin–orbit coupling, localisation beyond the cell, and a real sample's impurities, voids and surfaces are left out.", "known_error": "It narrowly missed our bar on 93 measured amorphous metals with under 40% of Mn, Fe and Co. It was about 10% low on average, and the root-mean-square error of the logarithm was 26% (32% among films), against 53% for one constant. By a split made afterwards, the 71 that are based on transition metals give 21% against 28%, with 83% of clearly different pairs in the right order, where our bar is 85%. All ten that measure over 300 µΩ cm came out at 0.4 to 0.7 of that. Only one of the 93 held nitrogen, and none was a boride or phosphide of an early transition metal.", "at_300_k_microohm_cm": 198.0, "at_other_broadenings_microohm_cm": {"0.05 eV": 206.0, "0.2 eV": 199.0, "0.4 eV": 193.0}, "notes_on_the_results": {"cautions": ["Among the checked alloys that were calculated at 100 to 200 µΩ cm, one constant did as well as this method (22%), so a small difference from another such alloy may not be real."]}}, "density_of_states": {"method": "Our sums over the same levels, in r²SCAN without spin, by our plane-wave PAW DFT code, each broadened by exp(−x²/s²) with s = 0.15 eV, and counting both spins.", "known_error": "It wasn't checked against measurements. A measured Sommerfeld coefficient is larger than the bare one, by the electrons' coupling to vibrations and spins.", "at_the_fermi_level_per_ev_and_atom": 0.55}, "run_times": ["r²SCAN ground state and Kubo–Greenwood sums in our DFT code (100 atoms): 126 s on 16 vCPUs (AMD EPYC)."]}